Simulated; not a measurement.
{"formula": "RaPaO3", "space_group": "Pnma", "property": "magnetic ordering temperature, exchange couplings and magnons", "method": {"name": "r²SCAN fit to collinear orders' energies, with a classical Monte Carlo", "program": "The DFT code and UppASD 6.0.2", "known_error": "Our tests had too few crystals with such spins to give its error."}, "notes": ["These values belong to the calculated collinear order, which may well not be the real one, and another order would have others.", "The couplings are from the energies of collinear orders, with the relaxed crystal held. 20 runs were made, in cells of up to 40 atoms. The k-meshes have 32 to 72 points.", "The Curie–Weiss temperature is much rougher than an ordering temperature, and can have the wrong sign where couplings compete.", "With the same couplings, quantum spins S would have mean-field and Curie–Weiss temperatures (S + 1)/S times as large as these classical ones.", "The remaining notes are on the crystal's structure and ground state.", "Rough estimates, from structures that learned potentials relaxed, put some other structures of this formula higher, and DFT didn't calculate them.", "Nearly all the compounds of Ra from which the hull is built are copies of like elements' compounds, so a missing competing phase is likelier than usual.", "Few compounds of Pa have been made, so a missing competing phase is likelier than usual.", "A partly filled 5f shell has several states in r²SCAN, and a calculation can end in one that is up to 0.1 eV per atom above the lowest, with another gap and another ranking of the magnetic orders.", "r²SCAN puts the filled 5f levels of protactinium too high and the empty ones too low, so the real gap may be much wider than r²SCAN's, as it was by 1.5 to 2 eV in our tests of three dioxides.", "With spin–orbit coupling a gap in r²SCAN is usually too narrow, so it needn't be nearer the real one than the gap without.", "r²SCAN can choose the wrong magnetic order, or give one to a crystal that really has none."], "caution": "The crystal's structure or ground state is in some doubt; see the notes after the results.", "structure": {"cell": {"a": 6.354, "b": 8.966, "c": 6.395}, "sites": [["Ra", "4c", 0.0079, 0.25, 0.4949], ["Pa", "4a", 0, 0, 0], ["O", "4c", 0.4939, 0.25, 0.5654], ["O", "8d", 0.2378, 0.5357, 0.7381]], "relaxed_in": "r²SCAN", "starting_structure": "a guess, made by putting other elements into another crystal's structure, with its cell estimated from like compounds, by learned potentials and a fit to DFT's volumes"}, "values": {"neel_temperature_K": null}, "ground_state": {"method": "r²SCAN", "program": "dft", "energy_above_hull_meV_per_atom": 0, "magnetic_order": "antiferromagnetic"}, "notes_on_the_results": {"notes": ["Because of the f moments of Pa, none of the figures below is given as a value.", "They are fitted to E = −Σ J e·e over pairs of unit vectors, so a positive J favours parallel spins. There are 10 couplings, out to 9.0 Å, which take in those of longer bonds. The fit has no separate term for one bond within that reach, at 9.02 Å, so its coupling is either missing or taken in by others. The fit misses the energies by 0.00 meV per spin, where those energies span 3.0 meV per spin. The spins are Pa 1.0 μB, by the orders' net moments. Spin–orbit coupling is left out, and the functional describes the f moments of Pa badly, so what follows may be far from the truth.", "The chief couplings in meV, each with the first atom's number of such neighbours and how their spins lie: Pa–Pa −0.43 (2 at 4.48 Å, opposed), −0.44 (4 at 4.51 Å, opposed), +0.02 (8 at 6.36 Å, parallel), +0.01 (2 at 6.36 Å, parallel), +0.03 (2 at 6.40 Å, parallel), −0.07 (4 at 7.78 Å, opposed), −0.04 (4 at 7.81 Å, opposed), −0.01 (2 at 8.97 Å, parallel), −0.02 (2 at 9.02 Å, parallel).", "All of one atom's couplings add up to: Pa +3.18 meV. In such a sum each counts as positive where it favours this order. In the model, parallel spins lie 3.0 meV per spin above this order, with the structure held.", "In the model this order is stable against every small turn, so no spiral, canting or other order lies lower.", "In a classical Monte Carlo (UppASD) it orders at 9.5 K, against 12 K in mean field. The Curie–Weiss temperature is −11 K for these classical spins.", "Magnons, by UppASD's linear spin-wave theory without anisotropy: their band is 6.6 meV wide, and long waves travel at 2.9 km/s.", "The remaining notes are on the crystal's structure and ground state.", "The ground state's moments on protactinium are the spins alone, without the orbital moments that spin–orbit coupling brings. The real moments on protactinium, and their order, may be quite different, or they may vanish."]}, "run_times": {"this_property": ["r²SCAN single point, 20 runs (spin-polarised): from 49 s (20 atoms, 72 k-points) to 6.6 min (40 atoms, 32 k-points) on 16 vCPUs, summing to 47 min.", "UppASD, classical Heisenberg Monte Carlo temperature scan with the model's ground state and spin waves (4 spins and 60 couplings per cell, supercells of some thousands of spins): 19 s on 16 vCPUs (AMD EPYC).", "Together these used 13 vCPU-hours."]}}